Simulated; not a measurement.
{"series": "A molecule parts over two of the surface's atoms (the proton's relay: none; the surface: aminated monoclinic HfO₂(001), with 3.8 bridging NH₂ and 3.8 bridging OH per nm²; the atoms to which its halves are drawn: Hf and OH)", "what_changes": "the etchant", "about": "These values are gathered from the members' own records, and the series may have further members that aren't given here. A pair of members is compared in the methods that have both. The methods disagree on it if two put it in opposite orders, each by more than any stated margin, and it's otherwise too close to tell if one is within that margin. Signs are counted likewise. A percentage is null where the mean size is within the margin. Agreement between methods doesn't show that they're right.", "quantities": [{"quantity": "the adsorption energy, in eV", "methods_and_checks": ["Plane-wave PAW DFT on slabs in the DFT code, with no zero-point terms. A learned potential proposed the structures, r²SCAN+rVV10 converged them, and any other method is a single point on those. This sort of step hasn't been checked against measurements. Where 17 saddles from the same search were set against experiments, mostly for small molecules on silicon and metals, r²SCAN+rVV10's energy from the gas was off by 0.38 eV on average (70% of their mean size), and too low in 16. RPBE has no dispersion term, so can put a state that dispersion binds, as it does a large adsorbed molecule, far too high. The methods' agreement is therefore also counted without it."], "members": [{"member": "HBr", "note": "Its own record lists a doubt.", "HSE06-D3(BJ)": -0.38, "rev-vdW-DF2": -0.28, "RPBE": 0.07, "ωB97M-V": -0.23}, {"member": "HCl", "note": "Its own record lists a doubt.", "r²SCAN+rVV10": -0.31}, {"member": "HF", "note": "Its own record lists a doubt.", "r²SCAN+rVV10": -0.49, "HSE06-D3(BJ)": -0.41, "rev-vdW-DF2": -0.39, "RPBE": -0.07, "ωB97M-V": -0.38}, {"member": "HI", "note": "Its own record lists a doubt.", "HSE06-D3(BJ)": -0.41, "RPBE": 0.18, "ωB97M-V": -0.31}]}, {"quantity": "the reaction energy, in eV", "methods_and_checks": ["Plane-wave PAW DFT on slabs in the DFT code, with no zero-point terms. A learned potential proposed the structures, r²SCAN+rVV10 converged them, and any other method is a single point on those. This sort of step hasn't been checked against measurements. Where 17 saddles from the same search were set against experiments, mostly for small molecules on silicon and metals, r²SCAN+rVV10's energy from the gas was off by 0.38 eV on average (70% of their mean size), and too low in 16. RPBE has no dispersion term, so can put a state that dispersion binds, as it does a large adsorbed molecule, far too high. The methods' agreement is therefore also counted without it."], "members": [{"member": "HBr", "note": "Its own record lists a doubt.", "r²SCAN+rVV10": 0.77, "HSE06-D3(BJ)": 0.49, "rev-vdW-DF2": 0.74, "RPBE": 0.49, "ωB97M-V": 0.79}, {"member": "HCl", "note": "Its own record lists a doubt. It's to the lowest product found, which is at another bond or site than the path. The path's own is +0.80 eV in r²SCAN+rVV10. r²SCAN+rVV10 chose that product, and in RPBE the record's other one is lower.", "r²SCAN+rVV10": 0.69, "HSE06-D3(BJ)": 0.53, "rev-vdW-DF2": 0.7, "RPBE": 0.76, "ωB97M-V": 0.72}, {"member": "HF", "note": "Its own record lists a doubt.", "rev-vdW-DF2": -0.28, "RPBE": -0.5, "ωB97M-V": -0.29}, {"member": "HI", "note": "Its own record lists a doubt.", "r²SCAN+rVV10": 0.88, "HSE06-D3(BJ)": 0.51, "rev-vdW-DF2": 0.86, "RPBE": 0.64, "ωB97M-V": 0.88}]}]}